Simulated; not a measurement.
{"formula": "Li4Ba3Bi4", "space_group": "Immm", "property": "surface energy and work function", "of": {"face": "(1 2 1)", "termination": "Li, with Bi at 0.23 Å beneath it as cut"}, "method": {"name": "r²SCAN+rVV10 on a slab", "program": "dft", "known_error": "In our r²SCAN tests, work functions were 0.2 eV too low on average and up to 0.7 (37 faces of 16 crystals), and five elements' mean surface energies within 21% of measurement; compounds' are untested."}, "notes": ["The surface stress is rough: in our test on one face of a metal, it went from 0.8 to 1.9 N/m with the mesh and the thickness.", "The cut breaks 11.0 Ba–Bi (3.49 to 4.13 Å), 5.5 Li–Ba (3.57 Å), 5.5 Li–Bi (3.02 to 3.03 Å), 3.7 Ba–Ba (4.47 Å), 1.8 Li–Li (3.00 Å) and 0.9 Bi–Bi (3.01 Å) bonds per nm², for the two new faces together.", "The slab is bare and stoichiometric. A learned potential (PET-OMat) chose its cut and starting positions, from which r²SCAN+rVV10 relaxed it. A reconstruction may have been missed, and no other thickness was tried.", "The values leave out spin–orbit coupling."], "structure": {"cell": {"a": 5.087, "b": 7.79, "c": 16.713}, "sites": [["Li", "8l", 0, 0.3075, 0.3248], ["Ba", "2a", 0, 0, 0], ["Ba", "4j", 0.5, 0, 0.3688], ["Bi", "4h", 0, 0.1929, 0.5], ["Bi", "4i", 0, 0, 0.2137]], "relaxed_in": "r²SCAN+rVV10", "starting_structure": "a calculated one from the Materials Project", "slab": {"atoms": 44, "thickness_A": 12.2, "surface_cell": {"a": 9.56, "b": 11.97, "gamma": 107.9}}}, "values": {"surface_energy_J_per_m2": 0.6, "work_function_eV": 3.57, "tensile_surface_stress_averaged_over_directions_N_per_m": 0.2, "outer_atoms_move_out_from_slab_middle_A": {"Li": -0.16}}, "ground_state": {"method": "r²SCAN+rVV10", "program": "dft", "energy_above_hull_meV_per_atom": 0, "magnetic_order": "none"}, "run_times": {"this_property": ["The learned potential PET-OMat, first guess at the structure, which DFT may not use (11 atoms): 8 s on 4 vCPUs (Intel Xeon).", "The learned potential PET-OMat, screening and relaxations of candidate slabs, 3 runs (at most 112 atoms): from 36 s (1 face) to 3.2 min (13 faces) on 16 vCPUs, summing to 4.6 min.", "r²SCAN+rVV10 relaxation in a fixed cell (44 atoms, 16 k-points, cell with vacuum, 6 steps): 63 s on 16 vCPUs (AMD EPYC).", "r²SCAN+rVV10 single point (44 atoms, 30 k-points, cell with vacuum): 1.8 min on 16 vCPUs (Intel Xeon).", "r²SCAN+rVV10 single point, 2 runs (11 atoms, 660 k-points): 65 s to 2.9 min each on 4 vCPUs.", "r²SCAN+rVV10 relaxation in a fixed cell (55 atoms, 15 k-points, cell with vacuum, 7 steps): 62 s on 16 vCPUs (AMD EPYC).", "r²SCAN+rVV10 relaxation in a fixed cell (22 atoms, 32 k-points, cell with vacuum, 5 steps): 4 s on one H100 GPU.", "r²SCAN+rVV10 single point, 2 runs: 43 s (55 atoms, 28 k-points, cell with vacuum) and 58 s (11 atoms, 728 k-points) on 16 vCPUs (AMD EPYC).", "r²SCAN+rVV10 single point (22 atoms, 66 k-points, cell with vacuum): 4 s on one H100 GPU.", "Together these used 3.0 vCPU-hours and 8 s of an H100.", "These runs were for 3 cuts of its faces together."]}}